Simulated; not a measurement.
{"formula": "ScPuBr5", "space_group": "P2_1/m", "property": "relaxed structure and formation energy", "method": {"name": "r²SCAN+rVV10", "program": "dft", "known_error": "On compounds of Pa to Cm in our tests, with or without rVV10, it missed over 50 measured formation enthalpies by 0.07 to 0.08 eV per atom and 147 volumes by 2.2% on average."}, "notes": ["The values with spin–orbit coupling rest on a further run, with no atom moved and the spins started along c. All the others leave it out. With Pa to Cm we haven't tested the coupling's effect on the formation energy against measurement, and it can differ much between functionals and between programs.", "The hull is built from a list of measured and predicted phases of these elements, in the same method. Most of those were relaxed by a learned potential and then loosely by DFT, which in a few left the potential's cell as it was.", "In our tests the cohesive energies of 22 transition metals missed by 0.4 eV per atom on average, and a compound carries its elements' errors in proportion.", "In our tests the cohesive energies of Th to Cm missed by up to 1 eV per atom.", "The density takes Pu's mass number as 244.", "A label such as Br1 counts that element's sites, in the structure's order.", "Our list of phases has no other structure of this formula, so none was compared.", "A partly filled 5f shell has several states in r²SCAN, and a calculation can end in one that is up to 0.1 eV per atom above the lowest, with another gap and another ranking of the magnetic orders.", "The moments on plutonium are the spins alone, without the orbital moment, which opposes the spin and is usually as large or larger. The real moments on plutonium, and their order, may be quite different, or they may vanish. With five 5f electrons plutonium's real moment is about 1 μB at most, and with six it is zero, so a larger spin here doesn't mean a larger real moment.", "Plutonium has no stable isotope, so this crystal is radioactive.", "Its two gaps alone don't show whether spin–orbit coupling has inverted the bands.", "r²SCAN+rVV10 can choose the wrong magnetic order, or give one to a crystal that really has none."], "caution": "Some of these results are doubtful; see the notes after them.", "structure": {"cell": {"a": 7.658, "b": 3.944, "c": 13.074, "beta": 89.15}, "sites": [["Sc", "2e", 0.0789, 0.25, 0.1499], ["Pu", "2e", 0.5637, 0.25, 0.6602], ["Br", "2e", 0.1464, 0.25, 0.7895], ["Br", "2e", 0.1411, 0.25, 0.3582], ["Br", "2e", 0.4436, 0.25, 0.1674], ["Br", "2e", 0.6759, 0.25, 0.4332], ["Br", "2e", 0.8161, 0.25, 0.9845]], "relaxed_in": "r²SCAN+rVV10", "before_relaxation": {"source": "a calculated one from the Alexandria database", "space_group": "P2_1/m", "cell": {"a": 8.301, "b": 3.93, "c": 13.555, "beta": 93.7}, "sites": [["Sc", "2e", 0.0846, 0.25, 0.1514], ["Pu", "2e", 0.59, 0.25, 0.6449], ["Br", "2e", 0.1213, 0.25, 0.8005], ["Br", "2e", 0.1392, 0.25, 0.3588], ["Br", "2e", 0.4238, 0.25, 0.1876], ["Br", "2e", 0.6599, 0.25, 0.429], ["Br", "2e", 0.8227, 0.25, 0.9768]]}}, "values": {"formation_energy_eV_per_atom": -1.879, "energy_above_hull_meV_per_atom": 29, "cohesive_energy_eV_per_atom": 4.07, "band_gap_eV": 0.14, "gap_is_direct": false, "least_direct_gap_eV": 0.2, "density_g_per_cm3": 5.79, "volume_Å3_per_atom": 28.2, "magnetic_order": "ferromagnetic", "kind_of_order_is_decided_in_this_method": false, "net_moment_μB_per_formula_unit": 6.0, "formation_energy_with_spin_orbit_eV_per_atom": -1.847, "band_gap_with_spin_orbit_eV": 0.18, "dimensions_of_bonding": 3, "is_polar": false, "nearest_neighbours_Å": {"Sc–Br": 2.73, "Pu–Br": 2.97}, "neighbours": {"Sc": "7 Br at 2.73 to 2.98 Å", "Pu": "8 Br (7 at 2.97 to 3.08 and 1 at 3.59 Å)", "Br1": "2 Sc at 2.73 Å (93° apart) and 1 Pu at 3.59 Å", "Br2 and Br3": "1 Sc at 2.77 to 2.81 Å and 2 Pu at 2.99 to 3.01 Å", "Br4": "3 Pu (2 at 2.97 and 1 at 3.08 Å)", "Br5": "3 Sc (2 at 2.75 and 1 at 2.98 Å)"}, "shortest_distances_of_other_pairs_Å": {"Sc–Sc": 3.94, "Pu–Pu": 3.94}, "lowest_mixture_of_other_formulas": [{"formula": "Pu2Br5", "space_group": "P2_1/m", "share_of_atoms": 0.5, "formation_energy_eV_per_atom": -1.935, "structure_is_by_analogy": true}, {"formula": "ScBr3", "space_group": "R-3", "share_of_atoms": 0.286, "formation_energy_eV_per_atom": -1.954, "structure_is_by_analogy": true}, {"formula": "ScBr2", "space_group": "R3m", "share_of_atoms": 0.214, "formation_energy_eV_per_atom": -1.782, "structure_is_from": "Alexandria"}], "energy_above_that_mixture_meV_per_atom": 29}, "notes_on_the_results": {"notes": ["DFT reaches this structure both by itself and after a learned potential has taken the relaxation's first steps. No distortion of lower symmetry was looked for, except any that an order of spins or orbitals brings, so the crystal may be unstable against one.", "Through its 7 Br, Sc shares edges with 4 Sc and 2 Pu, and corners with 2 Pu. Through its 8 Br, Pu shares faces with 2 Pu, edges with 2 Sc and 2 Pu, and corners with 2 Sc.", "The crystal's strongest bonds, judged by their lengths, formed layers before its relaxation, and now form a three-dimensional network. A bond that joins them, Pu–Br, has shortened from 4.54 to 3.59 Å.", "The formation energy is relative to hcp Sc (ferromagnetic in r²SCAN+rVV10, unlike the real metal; the moments lower that metal by about 40 meV per Sc atom), distorted δ-Pu (not its usual form, antiferromagnetic in r²SCAN+rVV10, unlike the real metal) and solid Br₂.", "The magnetic order is undecided, since the lowest states are too close to rank with confidence.", "The band gap is indirect, from a point near k = (0.41, 0, −0.24) to a point near k = (0.5, 0.15, −0.01). At their nearest, the two edges' k-points lie 0.27 Å⁻¹ apart. Both edges of the gap belong to the majority spin. The least direct gap within one spin lies at a point near k = (0.48, 0.1, 0.01). r²SCAN puts the filled 5f levels of plutonium too high and the empty ones too low, so the real gap may be much wider than r²SCAN's, as it was by 1.5 to 2 eV in our tests of three dioxides. Here k is in the reciprocal axes of the conventional cell."]}, "run_times": {"relaxation_and_ground_state": ["The learned potential PET-OMat, first guess at the structure, which DFT may not use (14 atoms): 11 s on 4 vCPUs (AMD EPYC).", "r²SCAN+rVV10 single point, 2 runs (14 atoms, 24 k-points, spin-polarised): 2.5 to 2.6 min each on 4 vCPUs (Intel Xeon).", "r²SCAN+rVV10 single point, 21 runs (spin-polarised): from 16 s (14 atoms, 60 k-points, light settings) to 7.4 min (28 atoms, 24 k-points, light settings) on 16 vCPUs, summing to 36 min.", "r²SCAN+rVV10 relaxation, 6 runs (spin-polarised): from 42 s (14 atoms, 24 k-points, 2 steps) to 8.4 min (14 atoms, 48 k-points, 13 steps) on 16 vCPUs (Intel Xeon), summing to 20 min.", "r²SCAN+rVV10 single point with band energies, 4 runs (14 atoms, spin-polarised): from 64 s (100 k-points, bands at 30 k-points) to 2.8 min (100 k-points, bands at 118 k-points) on 16 vCPUs (Intel Xeon), summing to 6.8 min.", "r²SCAN+rVV10+SOC single point with band energies, 2 runs (14 atoms, 36 k-points): 4.5 min (bands at 21 k-points) and 25 min (with a search for the band edges over many further k-points) on 16 vCPUs (Intel Xeon).", "Together these used 25 vCPU-hours."]}}